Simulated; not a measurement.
{"defect": "La in place of Ta", "place": "2.9 Å from the electrode's outer plane at interface 1", "stack": "amorphous Ta₂O₅ between TiN(001) electrodes with 5.2 more O per nm²", "series": ["La in place of the oxide's cation, in a stack of amorphous Ta₂O₅ between TiN(001) electrodes with 5.2 more O per nm², by its depth", "Impurities in place of the oxide's cation at interface 1, in a stack of amorphous Ta₂O₅ between TiN(001) electrodes with 5.2 more O per nm², by the element", "La in place of the oxide's cation at the interface, for amorphous Ta₂O₅ between electrodes, by the electrode"], "model": "The clean cell has 282 atoms and an area of 116 Å², with sides of 10.8 and 10.8 Å. It repeats the electrode and the oxide with no vacuum, so it's a shorted capacitor with two interfaces, whose outer planes of metal are 21.3 Å apart. The electrode is 5 atomic planes of rock-salt TiN(001). It has r²SCAN's lattice. The oxide has 6 O atoms beyond its formula for each interface. So thin a glass lies partly in layers along the electrodes. The learned potential PET-MAD melted the oxide and cooled it over 19 ps to its bulk's density, with springs that kept the electrode whole and the layers from mixing. r²SCAN took the lowest of 3 such stacks, tried 28 local disturbances on it (none of the last round lowered it by over 0.06 eV), and relaxed its atoms and period. It is one model, and a real interface has many structures. A barrier comes from a straight line through the oxide's inner potentials, extended towards the metal, though in a glass they can bend. ", "method": "Plane-wave PAW DFT, with waves that fade out about a cutoff of 510 eV and end at 561, a shifted 2×2×1 k-mesh and 0.2 eV of Gaussian smearing, extrapolated to none. The meta-GGA r²SCAN relaxed all the atoms. The screened hybrid HSE06, the meta-GGA LAK and the GGA PBEsol are single points on its structures. Each functional's last run had a search for lower electronic states, and a free spin unless a note says otherwise. A hybrid gives the oxide the widest gap of these, and is the least suited to the metal. The learned potential PET-MAD relaxed 11 starts at this site. r²SCAN relaxed 4 of the resulting forms. Before r²SCAN's lowest form was chosen, another learned potential relaxed 64 distortions of the best so far, which gave no new form to try. The lattice is the clean stack's. Every formation energy includes r²SCAN's step to a 4×4×1 mesh, which is −0.14 eV. The oxide's band edges are its bulk's in the same functional, lined up by the potential at its inner atoms. A glass's lie in the tails of its bands. The cell is neutral, so any charge on the defect comes from the electrodes, whose Fermi level sets it. Every value is for this cell's 8.6 × 10¹³ defects per cm², with no correction to a lone defect. Inside the oxide that density favours smaller charges, lowers a positive defect's levels and raises a negative one's. No value has vibrations or temperature.", "known_errors": "Against 10 measured barriers for electrons, in stacks with stoichiometric interfaces, HSE06 was 1.34 eV off on average (42% of their size), mostly too low. That failed our check, as it did no better between like cases than predicting no change. Against 8 measured barriers for electrons, in stacks with oxidised interfaces, HSE06 was 0.80 eV off on average (25% of their size), mostly too low. That failed our check, as it did no better between like cases than predicting no change. A defect's shift of the barrier had the measured sign in 9 of 9 cases in HSE06, as a median over sites, though 7 of those medians were under 0.1 eV. No formation energy or size of a shift was checked. Where this model's barriers differ from a real gate's, a defect inside the oxide can take another charge there, and its energy differs by about its charge times that. In r²SCAN, doubling the cell's area (at one k-point) lowered the formation energies of charged defects inside the oxide by 0.07 to 0.21 eV in HfO₂ (four cases, averaging 3.5% of their mean size) and by 0.4 to 0.5 eV in SiO₂ (three, 23%). It moved two in amorphous Al₂O₃ by −0.1 and +0.7 eV, the second of which had rebuilt the small cell's glass, and two at an interface by up to 0.06 eV. A harder search, from other random starts, agreed within 0.02 eV in 22 of 23 sampled cases, and lowered one O vacancy in a glass by 1.4 eV (23%). Both used only PET-MAD. Further starts from another learned potential lowered 5 of 50 cases by over 0.1 eV, by a median of 0.4 eV (19%) and up to 4.8, and the method says whether this case had those. No search annealed, so a lower form can still be missed, above all in a glass.", "notes": ["In r²SCAN the bonding also changed over 5 Å from the defect (Ta162–O233, O173–Ta238, O161–Ta253 and O197–Ta231), which is particular to this model, and the bands' shifts include that dipole. Atoms there moved by up to 0.9 Å, so in another cell the energy could differ by half an eV or more.", "The barrier's shift is this form's, and not the defect's in general. In r²SCAN another form, in which no atom has left its site, is 0.32 eV higher, and at this cell's density shifts it by +0.41 eV instead of +0.03."], "conventions": "A formation energy exchanges atoms with double hcp La and bcc Ta. A solid element has its r²SCAN structure and no spin, and a hybrid's energy for a metal is a doubtful zero. Edges and peaks count from the Fermi level, and the near atoms' places from the defect, with z rising through the oxide from interface 1 to 2. The barrier runs from the Fermi level to the oxide's conduction edge. The bands' shift fades towards a far electrode because the two are shorted. The barrier's shift follows that of the bands back to the nearer interface, and a positive one raises the electrode's effective work function. A peak is one in the density of Kohn–Sham states on the oxide's atoms near the defect, between −5 and +2.8 eV, and isn't a charge transition level. An orbital of both spins that lay wholly on those atoms would count as two states.", "the_site_in_the_clean_stack_in_r²SCAN": [{"atom": "Ta168", "bonds_angstrom": ["O 1.86", "O 1.97", "O 2.02", "O 2.02", "O 2.06", "O 2.08", "N 2.81"], "bader_charge": 3.0}], "formation_energy_eV": {"HSE06": -1.71, "LAK": -1.57, "r²SCAN": -1.56, "PBEsol": -1.34}, "electron_barrier_of_the_clean_interface_eV": {"HSE06": 1.35, "LAK": 1.17, "r²SCAN": 1.09, "PBEsol": 0.96}, "shift_of_that_barrier_eV": {"HSE06": 0.04, "LAK": 0.04, "r²SCAN": 0.03, "PBEsol": 0.01}, "agreement_of_the_functionals": {"formation_energy": "the same sign in all, with a spread of 0.37 eV, or 24% of its mean size", "shift_of_the_barrier": "within 0.02 eV of zero in some, with a spread of 0.03 eV"}, "relaxed_structure": {"r²SCAN": {"bonds_angstrom": {"La283": {"O273": 2.31, "O189": 2.36, "O261": 2.39, "O257": 2.39, "O164": 2.44, "O250": 2.46, "O169": 2.83, "O205": 2.85, "N112": 3.08}}, "new_bonds_between_host_atoms_angstrom": {"Ta162–O233": 2.3, "O173–Ta238": 2.39}, "broken_bonds_angstrom": {"O161–Ta253": 2.99, "O197–Ta231": 3.0, "O200–Ta254": 3.49}, "largest_move_of_a_host_atom_angstrom": {"within 5 Å": 1.18, "beyond": 0.94}, "near_atoms_angstrom": {"La283": [0.0, 0.0, 0.0], "O273": [-1.98, -0.38, -1.14], "O189": [0.37, -2.03, -1.15], "O261": [1.56, -1.46, 1.07], "O257": [-0.81, -1.1, 1.97], "O164": [2.16, 0.42, -1.03], "O250": [-0.22, 2.25, -0.95], "O169": [-2.41, 0.96, 1.14], "O205": [0.44, 1.94, 2.04], "N112": [0.13, 0.14, -3.08], "Ta149": [0.67, 3.34, 0.44], "Ti124": [-1.97, -0.31, -2.82], "Ta254": [0.64, -2.41, 2.44], "Ti123": [0.53, -2.0, -2.81], "Ti116": [2.24, 0.54, -2.71], "Ta167": [-2.68, -0.64, 2.34], "Ti117": [-0.29, 2.2, -2.91]}}}, "other_minima_without_the_electronic_search": {"r²SCAN": [{"eV_higher": 0.32, "bonded_to": "eight O"}]}, "electrons": {"HSE06": {"oxide_edges_nearest_the_defect_in_the_clean_stack_eV": {"valence": -3.39, "conduction": 1.39}, "those_edges_as_the_layer_of_defects_shifts_them_eV": {"valence": -3.36, "conduction": 1.42}, "peaks_that_it_adds_in_that_gap": "none found", "bader_electrons_gained_by_the_electrode": -0.54, "bader_charges": {"La283": 2.24, "O273": -1.06, "O189": -1.05, "O261": -1.23, "O257": -1.28, "O164": -1.08, "O250": -1.3}, "their_changes_from_the_clean_stack": {"O273": 0.08, "O189": 0.07, "O261": 0.01, "O257": -0.01, "O164": 0.07, "O250": 0.0}, "spin_on_the_near_atoms_muB": 0.0, "shift_of_the_oxide's_bands_eV_by_distance_from_that_interface": {"5 Å": 0.03, "8 Å": 0.06, "11 Å": -0.01, "14 Å": -0.05, "17 Å": 0.0}}, "LAK": {"oxide_edges_nearest_the_defect_in_the_clean_stack_eV": {"valence": -2.71, "conduction": 1.2}, "those_edges_as_the_layer_of_defects_shifts_them_eV": {"valence": -2.68, "conduction": 1.24}, "peaks_that_it_adds_in_that_gap": "none found", "bader_electrons_gained_by_the_electrode": -0.55, "bader_charges": {"La283": 2.23, "O273": -1.05, "O189": -1.05, "O261": -1.23, "O257": -1.28, "O164": -1.07, "O250": -1.29}, "their_changes_from_the_clean_stack": {"O273": 0.08, "O189": 0.07, "O261": 0.01, "O257": -0.01, "O164": 0.07, "O250": 0.01}, "spin_on_the_near_atoms_muB": 0.0, "shift_of_the_oxide's_bands_eV_by_distance_from_that_interface": {"5 Å": 0.03, "8 Å": 0.05, "11 Å": 0.0, "14 Å": -0.05, "17 Å": 0.0}}, "r²SCAN": {"oxide_edges_nearest_the_defect_in_the_clean_stack_eV": {"valence": -2.6, "conduction": 1.12}, "those_edges_as_the_layer_of_defects_shifts_them_eV": {"valence": -2.57, "conduction": 1.15}, "peaks_that_it_adds_in_that_gap": "none found", "bader_electrons_gained_by_the_electrode": -0.52, "bader_charges": {"La283": 2.2, "O273": -1.03, "O189": -1.02, "O261": -1.2, "O257": -1.25, "O164": -1.05, "O250": -1.27}, "their_changes_from_the_clean_stack": {"O273": 0.08, "O189": 0.06, "O261": 0.01, "O257": -0.01, "O164": 0.07, "O250": 0.01}, "spin_on_the_near_atoms_muB": 0.0, "shift_of_the_oxide's_bands_eV_by_distance_from_that_interface": {"5 Å": 0.03, "8 Å": 0.05, "11 Å": -0.02, "14 Å": -0.04, "17 Å": 0.0}}, "PBEsol": {"oxide_edges_nearest_the_defect_in_the_clean_stack_eV": {"valence": -2.27, "conduction": 0.98}, "those_edges_as_the_layer_of_defects_shifts_them_eV": {"valence": -2.25, "conduction": 1.0}, "peaks_that_it_adds_in_that_gap": "none found", "bader_electrons_gained_by_the_electrode": -0.48, "bader_charges": {"La283": 2.12, "O273": -0.98, "O189": -0.97, "O261": -1.15, "O257": -1.2, "O164": -1.0, "O250": -1.21}, "their_changes_from_the_clean_stack": {"O273": 0.07, "O189": 0.06, "O261": 0.01, "O257": -0.01, "O164": 0.06, "O250": 0.01}, "spin_on_the_near_atoms_muB": 0.0, "shift_of_the_oxide's_bands_eV_by_distance_from_that_interface": {"5 Å": 0.02, "8 Å": 0.03, "11 Å": -0.03, "14 Å": -0.04, "17 Å": 0.0}}}, "run_times": ["search of the defect's forms with the learned potential PET-MAD (282 atoms): 330 s on 16 vCPUs (AMD EPYC).", "relaxation with r²SCAN, 6 runs (282 atoms): 140 to 1,649 s each on 16 vCPUs (AMD EPYC, Intel Xeon, Intel Xeon 6975P-C).", "single point with r²SCAN, 4 runs (282 atoms): 389 to 2,314 s each on 32 vCPUs (AMD EPYC, Intel Xeon).", "relaxations with a learned potential, and not DFT (282 atoms): 12 s on one shared H100.", "single point with HSE06 (282 atoms): 228 s on one H200.", "run in the DFT code that needed a larger machine (282 atoms): 6,176 s on 60 vCPUs (Intel Xeon).", "single point with HSE06 (282 atoms): 256 s on one H100.", "single point with LAK, 2 runs (282 atoms): 669 to 926 s each on 32 vCPUs (AMD EPYC).", "single point with PBEsol, 2 runs (282 atoms): 450 to 642 s each on 32 vCPUs (AMD EPYC)."]}